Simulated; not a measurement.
{"formula": "CsAc3F10", "space_group": "Fm-3m", "property": "phonon spectrum", "method": {"name": "harmonic phonons by finite displacements in r²SCAN", "program": "The DFT code for the forces and phonopy 4.13 for the interpolation, with our own scripts for the force constants and sums", "known_error": "In our tests of r²SCAN on insulators without moments, the highest optical frequency at Γ, without any longitudinal shift, was typically 1.3% from the measured one (91 crystals) and the entropy at 298 K 1.2% (62), with nine in ten within about 6 and 4%, but one soft polar mode was 30% too low."}, "notes": ["The force constants are from frozen waves at 3 distinct wavevectors, on a superlattice that is at least 18 Å across.", "The LO–TO splitting is from Born charges and ε∞ found by perturbation theory with r²SCAN.", "The optical frequencies at Γ are without the shift of the longitudinal modes.", "The sums over the modes are given whether or not the crystal survives to each temperature, and leave out anharmonicity and thermal expansion.", "An instability between the calculated wavevectors could be missed, as could a weak one to a uniform strain.", "The Debye temperature is that of a Debye spectrum with the same mean frequency, and can lie far from the usual one, which rests on the sound waves.", "The dispersion's lines are in the reciprocal axes of the conventional cell, and run from Γ up to the wave that doubles the primitive cell. A point with * is interpolated, which is least sure for the lowest branches, and can make a real mode imaginary. At ζ = 0 the longitudinal modes have their shift for that direction.", "The vibrations are calculated without spin–orbit coupling, which can shift them with such heavy atoms.", "The remaining notes are on the crystal's structure and ground state.", "The gap of a halide in r²SCAN is typically 25 to 35% too narrow, by our tests.", "With spin–orbit coupling a gap in r²SCAN is usually too narrow, so it needn't be nearer the real one than the gap without."], "caution": "The crystal's structure or ground state is in some doubt; see the notes after the results.", "structure": {"cell": {"a": 12.818}, "sites": [["Cs", "8c", 0.25, 0.25, 0.25], ["Ac", "24e", 0.2603, 0, 0], ["F", "32f", 0.3902, 0.3902, 0.3902], ["F", "48h", 0, 0.1654, 0.1654]], "relaxed_in": "r²SCAN", "starting_structure": "a calculated one from the Alexandria database"}, "values": {"has_imaginary_modes": false, "highest_frequency_cm-1": 467, "optical_frequencies_at_gamma_cm-1": [28, 28, 28, 45, 45, 45, 48, 48, 48, 65, 65, 65, 76, 76, 87, 87, 87, 92, 92, 95, 95, 95, 105, 105, 105, 133, 133, 133, 139, 149, 149, 149, 162, 162, 162, 164, 173, 173, 174, 174, 174, 185, 185, 185, 200, 200, 200, 211, 220, 220, 221, 221, 221, 223, 223, 223, 234, 268, 268, 268, 271, 277, 277, 277, 284, 284, 284, 291, 291, 319, 322, 322, 322, 324, 324, 324, 424, 424, 424, 437, 437], "highest_longitudinal_frequency_at_gamma_cm-1": 463, "frequencies_at_zone_boundary_cm-1": {"X": [24, 42, 42, 42, 42, 46, 51, 51, 52, 57, 57, 68, 68, 72, 76, 77, 77, 77, 84, 90, 96, 96, 97, 98, 103, 103, 108, 113, 115, 139, 140, 145, 146, 150, 150, 152, 157, 157, 158, 158, 171, 171, 183, 185, 185, 185, 185, 190, 193, 198, 209, 216, 216, 218, 222, 222, 222, 229, 249, 254, 258, 267, 267, 269, 271, 271, 276, 277, 284, 285, 285, 322, 323, 324, 324, 324, 325, 325, 361, 428, 428, 440, 443, 467], "L": [34, 34, 36, 36, 44, 44, 49, 50, 50, 50, 52, 52, 73, 73, 78, 81, 82, 82, 88, 88, 90, 90, 91, 97, 97, 107, 107, 129, 129, 133, 136, 136, 144, 145, 145, 147, 147, 148, 166, 175, 175, 178, 178, 185, 185, 187, 189, 199, 207, 207, 209, 210, 210, 221, 222, 222, 222, 222, 231, 258, 260, 260, 261, 273, 273, 276, 280, 287, 287, 289, 289, 320, 323, 324, 324, 324, 324, 324, 353, 424, 424, 444, 444, 463]}, "dispersion_cm-1": {"(ζ, 0, 0)": {"ζ = 0": [0, 0, 0, 28, 28, 28, 45, 45, 45, 48, 48, 54, 65, 65, 65, 76, 76, 87, 87, 87, 92, 92, 95, 95, 95, 105, 105, 121, 133, 133, 133, 139, 149, 149, 149, 162, 162, 162, 164, 173, 173, 174, 174, 175, 185, 185, 185, 200, 200, 211, 220, 220, 221, 221, 221, 223, 223, 223, 227, 234, 268, 268, 271, 277, 277, 277, 284, 284, 284, 291, 291, 319, 322, 322, 322, 324, 324, 324, 353, 424, 424, 437, 437, 463], "ζ = 1/2*": [26, 27, 27, 42, 42, 45, 45, 46, 46, 52, 52, 57, 64, 64, 68, 77, 84, 87, 87, 90, 92, 93, 93, 95, 96, 105, 105, 119, 123, 136, 136, 138, 148, 151, 151, 153, 155, 159, 163, 163, 176, 176, 179, 183, 183, 186, 192, 194, 194, 207, 209, 218, 219, 219, 222, 222, 222, 225, 236, 246, 267, 267, 267, 275, 275, 277, 279, 280, 284, 284, 288, 320, 322, 323, 323, 324, 324, 325, 358, 426, 426, 438, 439, 465], "ζ = 1": [24, 42, 42, 42, 42, 46, 51, 51, 52, 57, 57, 68, 68, 72, 76, 77, 77, 77, 84, 90, 96, 96, 97, 98, 103, 103, 108, 113, 115, 139, 140, 145, 146, 150, 150, 152, 157, 157, 158, 158, 171, 171, 183, 185, 185, 185, 185, 190, 193, 198, 209, 216, 216, 218, 222, 222, 222, 229, 249, 254, 258, 267, 267, 269, 271, 271, 276, 277, 284, 285, 285, 322, 323, 324, 324, 324, 325, 325, 361, 428, 428, 440, 443, 467]}, "(ζ, ζ, 0)": {"ζ = 0": [0, 0, 0, 28, 28, 28, 45, 45, 45, 48, 48, 54, 65, 65, 65, 76, 76, 87, 87, 87, 92, 92, 95, 95, 95, 105, 105, 121, 133, 133, 133, 139, 149, 149, 149, 162, 162, 162, 164, 173, 173, 174, 174, 175, 185, 185, 185, 200, 200, 211, 220, 220, 221, 221, 221, 223, 223, 223, 227, 234, 268, 268, 271, 277, 277, 277, 284, 284, 284, 291, 291, 319, 322, 322, 322, 324, 324, 324, 353, 424, 424, 437, 437, 463], "ζ = 1/2*": [32, 37, 41, 42, 43, 44, 46, 47, 50, 50, 55, 62, 63, 64, 73, 78, 86, 87, 88, 88, 90, 92, 93, 93, 96, 103, 110, 126, 129, 130, 136, 139, 143, 144, 144, 148, 158, 158, 159, 162, 178, 179, 181, 184, 186, 187, 190, 193, 203, 204, 208, 210, 215, 221, 222, 222, 223, 223, 240, 252, 260, 264, 267, 273, 274, 276, 278, 282, 285, 287, 289, 321, 323, 323, 323, 324, 324, 325, 354, 424, 430, 438, 444, 463], "ζ = 1": [24, 42, 42, 42, 42, 46, 51, 51, 52, 57, 57, 68, 68, 72, 76, 77, 77, 77, 84, 90, 96, 96, 97, 98, 103, 103, 108, 113, 115, 139, 140, 145, 146, 150, 150, 152, 157, 157, 158, 158, 171, 171, 183, 185, 185, 185, 185, 190, 193, 198, 209, 216, 216, 218, 222, 222, 222, 229, 249, 254, 258, 267, 267, 269, 271, 271, 276, 277, 284, 285, 285, 322, 323, 324, 324, 324, 325, 325, 361, 428, 428, 440, 443, 467]}, "(ζ, ζ, ζ)": {"ζ = 0": [0, 0, 0, 28, 28, 28, 45, 45, 45, 48, 48, 54, 65, 65, 65, 76, 76, 87, 87, 87, 92, 92, 95, 95, 95, 105, 105, 121, 133, 133, 133, 139, 149, 149, 149, 162, 162, 162, 164, 173, 173, 174, 174, 175, 185, 185, 185, 200, 200, 211, 220, 220, 221, 221, 221, 223, 223, 223, 227, 234, 268, 268, 271, 277, 277, 277, 284, 284, 284, 291, 291, 319, 322, 322, 322, 324, 324, 324, 353, 424, 424, 437, 437, 463], "ζ = 1/4*": [22, 22, 35, 35, 36, 42, 45, 45, 48, 49, 49, 57, 61, 68, 68, 80, 80, 88, 88, 89, 91, 92, 92, 94, 94, 105, 105, 124, 131, 131, 131, 137, 145, 149, 149, 157, 157, 158, 165, 167, 167, 179, 182, 182, 185, 185, 189, 201, 201, 208, 212, 219, 219, 221, 221, 221, 222, 222, 230, 246, 264, 264, 268, 275, 275, 276, 282, 285, 285, 290, 290, 319, 323, 323, 323, 324, 324, 324, 353, 424, 424, 441, 441, 463], "ζ = 1/2": [34, 34, 36, 36, 44, 44, 49, 50, 50, 50, 52, 52, 73, 73, 78, 81, 82, 82, 88, 88, 90, 90, 91, 97, 97, 107, 107, 129, 129, 133, 136, 136, 144, 145, 145, 147, 147, 148, 166, 175, 175, 178, 178, 185, 185, 187, 189, 199, 207, 207, 209, 210, 210, 221, 222, 222, 222, 222, 231, 258, 260, 260, 261, 273, 273, 276, 280, 287, 287, 289, 289, 320, 323, 324, 324, 324, 324, 324, 353, 424, 424, 444, 444, 463]}}, "density_of_states": {"bin_width_cm-1": 25, "percent_of_modes": [0, 10, 8, 12, 4, 9, 6, 10, 10, 2, 7, 7, 8, 0, 1, 0, 1, 4, 1]}, "mean_frequency_cm-1": 187, "mean_frequency_by_element_cm-1": {"Cs": 50, "Ac": 110, "F": 223}, "debye_temperature_of_the_mean_frequency_K": 358, "widest_gap_cm-1": 62, "branch_groups": [{"branches": 71, "range_cm-1": [0, 291], "kinetic_energy_percent": {"F": 67, "Ac": 25}}, {"branches": 7, "range_cm-1": [319, 325], "kinetic_energy_percent": {"F": 97}}, {"branches": 1, "range_cm-1": [353, 361], "kinetic_energy_percent": {"F": 93}}, {"branches": 4, "range_cm-1": [423, 444], "kinetic_energy_percent": {"F": 98}}, {"branches": 1, "range_cm-1": [463, 467], "kinetic_energy_percent": {"F": 95}}], "zero_point_energy_meV_per_atom": 34.8, "vibrational_free_energy_meV_per_atom": {"50 K": 34, "100 K": 29, "200 K": 10, "298 K": -21, "600 K": -155, "1000 K": -392}, "vibrational_entropy_J_per_K_mol_atoms": {"50 K": 4.8, "100 K": 12.5, "200 K": 25.0, "298 K": 33.8, "600 K": 50.4, "1000 K": 63.0}, "isochoric_heat_capacity_J_per_K_mol_atoms": {"50 K": 7.6, "100 K": 14.7, "200 K": 20.9, "298 K": 22.9, "600 K": 24.4, "1000 K": 24.7}, "isochoric_specific_heat_at_298_K_J_per_g_K": 0.319, "mean_on_site_force_constant_N_per_m": {"Cs": 24, "Ac": 224, "F": 67}, "rms_displacement_along_one_axis_at_298_K_Å": {"Cs": 0.161, "Ac": 0.087, "F": 0.147}, "rms_displacement_along_one_axis_at_0_K_Å": {"Cs": 0.052, "Ac": 0.031, "F": 0.073}}, "ground_state": {"method": "r²SCAN", "program": "dft", "energy_above_hull_meV_per_atom": 43, "magnetic_order": "none"}, "notes_on_the_results": {"notes": ["The zone's boundary is listed only where a wave doubles the cell. The softest mode there has 74% of its kinetic energy on Ac and 26% on F, and moves the atoms mostly across the wavevector. F moves furthest.", "The remaining notes are on the crystal's structure and ground state.", "The ground state's band edges weren't searched for again with spin–orbit coupling, so its gap with that may be too wide."]}, "run_times": {"this_property": ["r²SCAN single point (28 atoms, 32 k-points): 26 s on 4 vCPUs (Intel Xeon).", "r²SCAN single point, 26 runs: from 29 s (28 atoms, 32 k-points) to 5.8 min (56 atoms, 16 k-points) on 16 vCPUs, summing to 47 min.", "r²SCAN DFPT permittivity and Born charges with their ground state (28 atoms, 16 k-points): 72 s on 16 vCPUs (Intel Xeon).", "phonopy, phonon spectrum and thermal properties from given force constants (28 atoms): 8 s on 4 vCPUs (Intel Xeon).", "phonopy, phonon density of states from given force constants (28 atoms): 3 s on 4 vCPUs (Intel Xeon).", "phonopy, phonon dispersion from given force constants (28 atoms): 2 s on 4 vCPUs (Intel Xeon).", "Together these used 13 vCPU-hours."]}}